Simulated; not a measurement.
{"formula": "BaAgSeF", "space_group": "P4/nmm", "property": "pair of antisites", "of": {"defect": "Ag and Ba on each other's sites", "charge": 0}, "method": {"name": "r²SCAN supercell, relaxed in a fixed cell", "program": "dft", "known_error": "It wasn't checked against measurement; in our tests larger cells changed it by up to 0.52 eV, and may change it by more where the two atoms aren't neighbours or leave their sites."}, "notes": ["Two nearby atoms of unlike elements, from among Ag and Ba, were exchanged in a supercell of 64 atoms that repeats every 12.3 Å, and all atoms were relaxed in the fixed cell.", "Only the neutral defect was calculated, though in a crystal with a gap a charged one may cost less.", "The remaining notes are on the crystal's structure and ground state.", "r²SCAN puts Cu's and Ag's filled d levels too high, so such a compound's gap is typically 0.6 to 1.1 eV too narrow, and can close."], "structure": {"origin_choice": 2, "cell": {"a": 4.354, "c": 9.489}, "sites": [["Ag", "2a", 0.75, 0.25, 0], ["Ba", "2c", 0.25, 0.25, 0.3411], ["Se", "2c", 0.25, 0.25, 0.8185], ["F", "2b", 0.75, 0.25, 0.5]], "relaxed_in": "r²SCAN", "starting_structure": "a calculated one from the Materials Project"}, "values": {"energy_to_exchange_two_nearby_atoms_eV": 3.93}, "ground_state": {"method": "r²SCAN", "program": "dft", "energy_above_hull_meV_per_atom": 0, "magnetic_order": "none"}, "notes_on_the_results": {"notes": ["The pair is Ag–Ba (3.90 Å), whose exchange takes 3.93 eV.", "The mean distance to the atoms that were nearest to each site goes from 2.93 to 3.30 Å with Ba on Ag's site (4 Ag and 4 Se, which end at 2.97 to 3.68 Å) and from 2.65 to 2.79 Å with Ag on Ba's site (4 F, which end at 2.43 to 3.27 Å). Those atoms are each site's nearest before the swap, and needn't be so afterwards. The distances that shorten by 0.4 Å or more, to under 3.6 Å, are 2 Ag–Ba from 3.90 to 3.39 Å, 1 Ag–Se from 3.43 to 2.70 Å and 1 Ag–Se from 3.43 to 2.84 Å. In all, 1 Ba and 3 Ag move by 0.7 to 1.0 Å.", "The crystal's gap in r²SCAN is 1.75 eV, and the swap leaves no level deep in it, and no free electrons or holes.", "One Se lies 6.8 Å away, about as far as the supercell reaches, yet its bond to one Ag, which is 5.8 Å from the defect, goes from 2.78 to 2.67 Å. So the distortion may be that of the defect and its copies together, and a lone one's may differ. A learned potential (PET-OMat) gave DFT its first guess. It also pushed the atoms around this pair to look for other minima, and the lowest that it reached in that way led DFT to the form that counts. Also relaxed: the same pair from its first guess, 0.02 eV higher."]}, "run_times": {"this_property": ["The learned potential PET-OMat, relaxations of a supercell with an antisite pair (64 atoms, 1 defect position): 58 s on 16 vCPUs (AMD EPYC).", "r²SCAN relaxation in a fixed cell, 3 runs (64 atoms, 9 k-points): from 65 s (6 steps) to 93 s (9 steps) on 16 vCPUs (AMD EPYC), summing to 3.8 min.", "r²SCAN single point, 6 runs (64 atoms): from 38 s (16 k-points) to 90 s (9 k-points, spin-polarised) on 16 vCPUs (AMD EPYC), summing to 6.0 min.", "r²SCAN single point, 2 runs (8 atoms): 6 s (72 k-points) and 8 s (128 k-points) on 4 vCPUs (AMD EPYC).", "Together these used 2.9 vCPU-hours.", "Its runs, timed or not, include those on the perfect crystal."]}}